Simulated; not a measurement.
{"formula": "CuZrS3", "space_group": "P2_1/m", "property": "relaxed structure and formation energy", "method": {"name": "r²SCAN", "program": "dft", "known_error": "On compounds other than oxides and halides in our tests, it missed measured formation enthalpies by 0.06 eV per atom and volumes by 1.6% on average. Its competing phases and elements may have used any of our builds. Put on one zero, their energies agreed within 0.13 meV per atom in nine of ten, but about one magnetic run in fifty ended in another state."}, "notes": ["A learned potential took the relaxation's first steps, and DFT finished it. No distortion of lower symmetry was looked for, except any that an order of spins or orbitals brings, so the crystal may be unstable against one.", "The hull is built from a list of measured and predicted phases of these elements, in the same method. Most of those were relaxed by a learned potential and then loosely by DFT, which in a few left the potential's cell as it was.", "In our tests the cohesive energies of 22 transition metals missed by 0.4 eV per atom on average, and a compound carries its elements' errors in proportion.", "A label such as S1 counts that element's sites, in the structure's order.", "The formation energy is relative to fcc Cu, ω-Zr (lower in r²SCAN than its usual form) and orthorhombic S₈.", "Our list of phases has no other structure of this formula, so none was compared.", "Its gap is called direct or indirect in the zone of the magnetic cell, which is twice as large as the crystal's primitive cell and folds its bands.", "r²SCAN can choose the wrong magnetic order, or give one to a crystal that really has none."], "caution": "Some of these results are doubtful; see the notes after them.", "values": {"formation_energy_eV_per_atom": -1.112, "energy_above_hull_meV_per_atom": 83, "cohesive_energy_eV_per_atom": 4.8, "band_gap_eV": 0.1, "gap_is_direct": false, "least_direct_gap_eV": 0.24, "density_g_per_cm3": 4.73, "volume_Å3_per_atom": 17.62, "magnetic_order": "antiferromagnetic", "kind_of_order_is_decided_in_this_method": true, "net_moment_μB_per_formula_unit": 0.0, "dimensions_of_bonding": 3, "is_polar": false, "nearest_neighbours_Å": {"Cu–S": 2.29, "Zr–S": 2.62}, "neighbours": {"Cu": "6 S (2 at 2.29, 2 at 2.35 and 2 at 2.96 Å) [CuS₆ octahedron, uneven bonds, angles 75 to 105°]", "Zr": "8 S at 2.62 to 2.72 Å", "S1": "2 Cu at 2.29 Å (123° apart) and 2 Zr at 2.62 and 2.69 Å", "S2": "2 Cu at 2.35 and 2.96 Å and 3 Zr (1 at 2.67, 1 at 2.68 and 1 at 2.72 Å)"}, "shortest_distances_of_other_pairs_Å": {"Cu–Cu": 3.62, "Zr–Zr": 3.62, "Cu–Zr": 3.71}, "lowest_mixture_of_other_formulas": [{"formula": "Cu4Zr7S16", "space_group": "R3m", "share_of_atoms": 0.6, "formation_energy_eV_per_atom": -1.464, "structure_is_by_analogy": true}, {"formula": "CuS", "space_group": "R-3m", "share_of_atoms": 0.222, "formation_energy_eV_per_atom": -0.293, "structure_is_from": "our own calculations"}, {"formula": "ZrS3", "space_group": "P2_1/m", "share_of_atoms": 0.178, "formation_energy_eV_per_atom": -1.418, "structure_is_from": "the Materials Project"}], "energy_above_that_mixture_meV_per_atom": 83}, "structure": {"cell": {"a": 3.619, "b": 8.04, "c": 6.127, "beta": 98.81}, "sites": [["Cu", "2a", 0, 0, 0], ["Zr", "2e", 0.2576, 0.25, 0.5089], ["S", "2e", 0.8547, 0.25, 0.8287], ["S", "4f", 0.2969, 0.5587, 0.6938]], "relaxed_in": "r²SCAN", "before_relaxation": {"source": "a calculated one from the Alexandria database", "space_group": "P2_1/m", "cell": {"a": 3.626, "b": 8.056, "c": 6.172, "beta": 98.3}, "sites": [["Cu", "2a", 0, 0, 0], ["Zr", "2e", 0.2575, 0.25, 0.5085], ["S", "2e", 0.8491, 0.25, 0.8271], ["S", "4f", 0.2931, 0.5582, 0.6916]]}}, "notes_on_the_results": {"notes": ["Through its 6 S, Cu shares edges with 2 Cu and 6 Zr, and corners with 2 Cu (Cu–S–Cu 123°) and 4 Zr. Through its 8 S, Zr shares faces with 2 Zr, edges with 6 Cu and 4 Zr, and corners with 4 Cu.", "The CuS in the mixture lies 8 meV per atom below a measured form, which is in space group P6_3/mmc (COD 9009723).", "Calculated moments can open a gap as narrow as this crystal's in one that is really a metal, as r²SCAN's do in TaSe₂, though a real gap may also be wider."]}, "run_times": {"relaxation_and_ground_state": ["The learned potential PET-MAD, first guess at the structure, which DFT may not use (10 atoms): 11 s on 4 vCPUs (Intel Xeon).", "r²SCAN single point, 2 runs (10 atoms): 10 s (192 k-points, light settings) and 11 s (56 k-points, spin-polarised) on 4 vCPUs (AMD EPYC).", "r²SCAN single point, 20 runs (spin-polarised): from 8 s (10 atoms, 192 k-points, light settings) to 36 s (20 atoms, 264 k-points) on 16 vCPUs, summing to 6.2 min.", "r²SCAN relaxation, 2 runs (spin-polarised): 23 s (10 atoms, 240 k-points, 6 steps) and 94 s (20 atoms, 264 k-points, 4 steps) on 16 vCPUs (AMD EPYC).", "r²SCAN single point with band energies, 3 runs (20 atoms, 264 k-points, spin-polarised): from 39 s (bands at 34 k-points) to 69 s (bands at 133 k-points) on 16 vCPUs (AMD EPYC), summing to 2.7 min.", "Together these used 2.9 vCPU-hours."]}}